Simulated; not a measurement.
{"formula": "Sr4Bi2S", "space_group": "Cmce", "property": "electric field gradients and quadrupole couplings", "method": {"name": "r²SCAN+rVV10", "program": "dft", "known_error": "In our tests on 74 crystals, 83 quadrupole couplings of various elements lay typically 10% from the measured ones, and within 25% four times in five, though small ones can be far off."}, "notes": ["The gradients are for atoms at rest. Vzz is the tensor's principal value of largest size. A coupling is the size of eQVzz/h, for the isotope's tabulated quadrupole moment Q (Stone, IAEA, INDC(NDS)-0833, 2021, and for Bi arXiv:2503.19488). A site's number counts its element's sites in the structure's order. The gradients are calculated with harder PAW data than usual, which can change the gradients at elements other than Bi by about a tenth.", "Spin–orbit coupling is left out, which can move the gradients at and beside Bi. In our tests it moved some heavy elements' by next to nothing, and Bi's in Bi₂Se₃ by over half.", "The remaining notes are on the crystal's structure and ground state.", "The ground state's two gaps alone don't show whether spin–orbit coupling has inverted the bands.", "Without spin–orbit coupling, the gap in r²SCAN+rVV10 of a compound of Pb, Bi or Po can be far wider than the real one, as it is in PbTe and Bi₂Te₃.", "With spin–orbit coupling a gap in r²SCAN+rVV10 is usually too narrow, unless the bands are inverted, so it needn't be nearer the real one than the gap without."], "values": {"sites": {"Sr1": {"Vzz_1e21_V_per_m2": -9.07, "asymmetry": 0.28, "isotope": "87Sr", "quadrupole_coupling_size_MHz": 66.9, "highest_NQR_line_MHz": 11.1}, "Sr2": {"Vzz_1e21_V_per_m2": -6.44, "asymmetry": 0.03, "isotope": "87Sr", "quadrupole_coupling_size_MHz": 47.5, "highest_NQR_line_MHz": 7.92}, "Bi": {"Vzz_1e21_V_per_m2": -18.0, "asymmetry": 0.54, "Vzz_axis": "at 27° to its shortest bond (to Sr)", "isotope": "209Bi", "quadrupole_coupling_size_MHz": 183, "highest_NQR_line_MHz": 29.8}, "S": {"Vzz_1e21_V_per_m2": 3.64, "asymmetry": 0.46, "isotope": "33S", "quadrupole_coupling_size_MHz": 6.11, "highest_NQR_line_MHz": 3.16}}}, "structure": {"cell": {"a": 7.555, "b": 16.947, "c": 8.195}, "sites": [["Sr", "8e", 0.25, 0.0196, 0.25], ["Sr", "8f", 0, 0.1776, 0.9238], ["Bi", "8f", 0, 0.1327, 0.5249], ["S", "4a", 0, 0, 0]], "relaxed_in": "r²SCAN+rVV10", "starting_structure": "a calculated one from the Alexandria database"}, "ground_state": {"method": "r²SCAN+rVV10", "program": "dft", "energy_above_hull_meV_per_atom": 58, "magnetic_order": "none"}, "notes_on_the_results": {"notes": ["By Löwdin's projections, Bi's p orbital along the axis of Vzz holds 1.37 electrons, and the two across it 1.33 each on average. These counts move charge from anions to cations, so they compare only between sites with like neighbours, and to about 0.03 electron. In our tests an imbalance of under 0.2 electron followed the gradient poorly."]}, "run_times": {"this_property": ["r²SCAN+rVV10 single point with electric field gradients (14 atoms, 90 k-points, 800 eV cutoff): 29 s on 16 vCPUs (AMD EPYC).", "r²SCAN+rVV10 single point (14 atoms, 90 k-points): 13 s on 16 vCPUs (AMD EPYC).", "Together these used 11 vCPU-minutes."]}}